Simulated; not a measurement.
{"series": "Core levels after adsorption of ZrCl4 on bare oxides", "what_changes": "the oxide", "about": "These values are gathered from the members' own records, and the series may have further members that aren't given here. A pair of members is compared in the methods that have both. The methods disagree on it if two put it in opposite orders, each by more than any stated margin, and it's otherwise too close to tell if one is within that margin. Signs are counted likewise. A percentage is null where the mean size is within the margin. Agreement between methods doesn't show that they're right.", "quantities": [{"quantity": "Zr 3d5/2 binding energy from the clean face's vacuum level, in eV", "methods_and_checks": ["Plane-wave PAW DFT in VASP 6.6.1, as the difference of total energies with and without a core hole, corrected on a surface for the hole's periodic images. Each functional takes the same structure, which r²SCAN+rVV10 in our DFT code relaxed, mostly from a learned potential's proposal. Each element's binding energies are tied to one measured line, so the functionals' agreement on their size shows little, and it's their changes between members that test them. The runs have a frozen core, and on our test molecules r²SCAN's 2p shifts of Al, Si, P and S were on average 6 to 7% larger than all-electron PySCF's, by up to 0.6 eV, and some metals' were off by as large a share or more. A small shift whose initial- and final-state parts nearly cancel can be off by a larger one. A member with unlike atoms of an element gives the sort that its note names. Unless the quantity names an element, that atom can be of another element from one member to the next, as the one that binds comes first. Outside metals each face has its own zero, its vacuum level, so a change of binding energy between faces includes that of their potentials, and spectra wouldn't show it as it stands. Members can differ in their site and coverage, and their own records have the known errors."], "members": [{"member": "bare MgO(100)", "note": "3d5/2 of Zr in ZrCl4, bonded to 4 Cl, and to O of the surface; its own record has a doubt; its sort is unchecked against measurements. Its energy was slow to settle, probably as electrons drifted into a level that the hole pulls down, so every functional's value may include some or all of that transfer.", "r²SCAN": 186.93, "HSE06": 186.95, "PBEsol": 186.5}, {"member": "bare α-Al₂O₃(0001)", "note": "3d5/2 of Zr in ZrCl4, bonded to 4 Cl, and to 3 O of the surface; its own record has a doubt; its sort is unchecked against measurements. Its energy was slow to settle, probably as electrons drifted into a level that the hole pulls down, so every functional's value may include some or all of that transfer.", "r²SCAN": 187.99, "HSE06": 188.03, "PBEsol": 187.54}, {"member": "bare anatase TiO₂(101)", "note": "3d5/2 of Zr in ZrCl4, bonded to 4 Cl, and to 3 O of the surface; its sort is unchecked against measurements", "r²SCAN": 187.64, "HSE06": 187.7, "PBEsol": 187.22}, {"member": "bare monoclinic HfO₂(-111)", "note": "3d5/2 of Zr in ZrCl4, bonded to 4 Cl, and to 2 O of the surface; its own record has a doubt; its sort is unchecked against measurements", "r²SCAN": 187.53, "HSE06": 187.58, "PBEsol": 187.11}], "agreement": {"margin": 0.1, "all methods": {"on_each_member's_sign": {"agree": 4, "disagree": 0}, "on_each_pair's_order": {"agree": 6, "disagree": 0}}, "HSE06 against r²SCAN": {"on_each_member's_sign": {"agree": 4, "disagree": 0}, "on_each_pair's_order": {"agree": 6, "disagree": 0}, "mean_difference": 0.0425, "mean_absolute_difference_as_percent_of_the_mean_size": 0.0, "mean_absolute_difference_in_changes_between_members_as_percent_of_their_mean_size": 4.0}, "PBEsol against r²SCAN": {"on_each_member's_sign": {"agree": 4, "disagree": 0}, "on_each_pair's_order": {"agree": 6, "disagree": 0}, "mean_difference": -0.43, "mean_absolute_difference_as_percent_of_the_mean_size": 0.2, "mean_absolute_difference_in_changes_between_members_as_percent_of_their_mean_size": 3.0}}}, {"quantity": "shift from free ZrCl4's Zr bonded to 4 Cl, in eV", "methods_and_checks": ["Plane-wave PAW DFT in VASP 6.6.1, as the difference of total energies with and without a core hole, corrected on a surface for the hole's periodic images. Each functional takes the same structure, which r²SCAN+rVV10 in our DFT code relaxed, mostly from a learned potential's proposal. Each element's binding energies are tied to one measured line, so the functionals' agreement on their size shows little, and it's their changes between members that test them. The runs have a frozen core, and on our test molecules r²SCAN's 2p shifts of Al, Si, P and S were on average 6 to 7% larger than all-electron PySCF's, by up to 0.6 eV, and some metals' were off by as large a share or more. A small shift whose initial- and final-state parts nearly cancel can be off by a larger one. A member with unlike atoms of an element gives the sort that its note names. Unless the quantity names an element, that atom can be of another element from one member to the next, as the one that binds comes first. Outside metals each face has its own zero, its vacuum level, so a change of binding energy between faces includes that of their potentials, and spectra wouldn't show it as it stands. Members can differ in their site and coverage, and their own records have the known errors."], "members": [{"member": "bare MgO(100)", "note": "3d5/2 of Zr in ZrCl4, bonded to 4 Cl, and to O of the surface; counted from free ZrCl4's Zr bonded to 4 Cl; its own record has a doubt; its sort is unchecked against measurements. Its energy was slow to settle, probably as electrons drifted into a level that the hole pulls down, so every functional's value may include some or all of that transfer.", "r²SCAN": -2.42, "HSE06": -2.4, "PBEsol": -2.45}, {"member": "bare α-Al₂O₃(0001)", "note": "3d5/2 of Zr in ZrCl4, bonded to 4 Cl, and to 3 O of the surface; counted from free ZrCl4's Zr bonded to 4 Cl; its own record has a doubt; its sort is unchecked against measurements. Its energy was slow to settle, probably as electrons drifted into a level that the hole pulls down, so every functional's value may include some or all of that transfer.", "r²SCAN": -1.36, "HSE06": -1.32, "PBEsol": -1.42}, {"member": "bare anatase TiO₂(101)", "note": "3d5/2 of Zr in ZrCl4, bonded to 4 Cl, and to 3 O of the surface; counted from free ZrCl4's Zr bonded to 4 Cl; its sort is unchecked against measurements", "r²SCAN": -1.71, "HSE06": -1.66, "PBEsol": -1.74}, {"member": "bare monoclinic HfO₂(-111)", "note": "3d5/2 of Zr in ZrCl4, bonded to 4 Cl, and to 2 O of the surface; counted from free ZrCl4's Zr bonded to 4 Cl; its own record has a doubt; its sort is unchecked against measurements", "r²SCAN": -1.82, "HSE06": -1.77, "PBEsol": -1.84}], "agreement": {"margin": 0.1, "all methods": {"on_each_member's_sign": {"agree": 4, "disagree": 0}, "on_each_pair's_order": {"agree": 5, "disagree": 0, "too_close_to_tell": 1}}, "HSE06 against r²SCAN": {"on_each_member's_sign": {"agree": 4, "disagree": 0}, "on_each_pair's_order": {"agree": 6, "disagree": 0}, "mean_difference": 0.04, "mean_absolute_difference_as_percent_of_the_mean_size": 2.2, "mean_absolute_difference_in_changes_between_members_as_percent_of_their_mean_size": 3.0}, "PBEsol against r²SCAN": {"on_each_member's_sign": {"agree": 4, "disagree": 0}, "on_each_pair's_order": {"agree": 5, "disagree": 0, "too_close_to_tell": 1}, "mean_difference": -0.035, "mean_absolute_difference_as_percent_of_the_mean_size": 1.9, "mean_absolute_difference_in_changes_between_members_as_percent_of_their_mean_size": 3.6}}}, {"quantity": "Cl 2p3/2 binding energy from the clean face's vacuum level, in eV", "methods_and_checks": ["Plane-wave PAW DFT in VASP 6.6.1, as the difference of total energies with and without a core hole, corrected on a surface for the hole's periodic images. Each functional takes the same structure, which r²SCAN+rVV10 in our DFT code relaxed, mostly from a learned potential's proposal. Each element's binding energies are tied to one measured line, so the functionals' agreement on their size shows little, and it's their changes between members that test them. The runs have a frozen core, and on our test molecules r²SCAN's 2p shifts of Al, Si, P and S were on average 6 to 7% larger than all-electron PySCF's, by up to 0.6 eV, and some metals' were off by as large a share or more. A small shift whose initial- and final-state parts nearly cancel can be off by a larger one. A member with unlike atoms of an element gives the sort that its note names. Unless the quantity names an element, that atom can be of another element from one member to the next, as the one that binds comes first. Outside metals each face has its own zero, its vacuum level, so a change of binding energy between faces includes that of their potentials, and spectra wouldn't show it as it stands. Members can differ in their site and coverage, and their own records have the known errors."], "members": [{"member": "bare MgO(100)", "note": "2p3/2 of Cl in ZrCl4, bonded to Zr, and to Mg of the surface; its sort is unchecked against measurements", "r²SCAN": 203.44, "HSE06": 203.42, "PBEsol": 203.45}, {"member": "bare α-Al₂O₃(0001)", "note": "2p3/2 of Cl in ZrCl4, bonded to Zr, and to Al of the surface; the mean of 2 at 204.59 and 1 at 205.09 in r²SCAN; its sort is unchecked against measurements", "r²SCAN": 204.76, "HSE06": 204.77, "PBEsol": 204.75}, {"member": "bare anatase TiO₂(101)", "note": "2p3/2 of Cl in ZrCl4, bonded to Zr, and to Ti of the surface; its sort is unchecked against measurements", "r²SCAN": 203.78, "HSE06": 203.86, "PBEsol": 203.8}, {"member": "bare monoclinic HfO₂(-111)", "note": "2p3/2 of Cl in ZrCl4, bonded to Zr, and to 2 Hf of the surface; its own record has a doubt; its sort is unchecked against measurements", "r²SCAN": 203.76, "HSE06": 203.77, "PBEsol": 203.78}], "agreement": {"margin": 0.1, "all methods": {"on_each_member's_sign": {"agree": 4, "disagree": 0}, "on_each_pair's_order": {"agree": 5, "disagree": 0, "too_close_to_tell": 1}}, "HSE06 against r²SCAN": {"on_each_member's_sign": {"agree": 4, "disagree": 0}, "on_each_pair's_order": {"agree": 5, "disagree": 0, "too_close_to_tell": 1}, "mean_difference": 0.02, "mean_absolute_difference_as_percent_of_the_mean_size": 0.0, "mean_absolute_difference_in_changes_between_members_as_percent_of_their_mean_size": 7.5}, "PBEsol against r²SCAN": {"on_each_member's_sign": {"agree": 4, "disagree": 0}, "on_each_pair's_order": {"agree": 5, "disagree": 0, "too_close_to_tell": 1}, "mean_difference": 0.01, "mean_absolute_difference_as_percent_of_the_mean_size": 0.0, "mean_absolute_difference_in_changes_between_members_as_percent_of_their_mean_size": 2.5}}}, {"quantity": "shift from free ZrCl4's Cl bonded to Zr, in eV", "methods_and_checks": ["Plane-wave PAW DFT in VASP 6.6.1, as the difference of total energies with and without a core hole, corrected on a surface for the hole's periodic images. Each functional takes the same structure, which r²SCAN+rVV10 in our DFT code relaxed, mostly from a learned potential's proposal. Each element's binding energies are tied to one measured line, so the functionals' agreement on their size shows little, and it's their changes between members that test them. The runs have a frozen core, and on our test molecules r²SCAN's 2p shifts of Al, Si, P and S were on average 6 to 7% larger than all-electron PySCF's, by up to 0.6 eV, and some metals' were off by as large a share or more. A small shift whose initial- and final-state parts nearly cancel can be off by a larger one. A member with unlike atoms of an element gives the sort that its note names. Unless the quantity names an element, that atom can be of another element from one member to the next, as the one that binds comes first. Outside metals each face has its own zero, its vacuum level, so a change of binding energy between faces includes that of their potentials, and spectra wouldn't show it as it stands. Members can differ in their site and coverage, and their own records have the known errors."], "members": [{"member": "bare MgO(100)", "note": "2p3/2 of Cl in ZrCl4, bonded to Zr, and to Mg of the surface; counted from free ZrCl4's Cl bonded to Zr; its sort is unchecked against measurements", "r²SCAN": -2.56, "HSE06": -2.61, "PBEsol": -2.56}, {"member": "bare α-Al₂O₃(0001)", "note": "2p3/2 of Cl in ZrCl4, bonded to Zr, and to Al of the surface; the mean of 2 at -1.41 and 1 at -0.91 in r²SCAN; counted from free ZrCl4's Cl bonded to Zr; its sort is unchecked against measurements", "r²SCAN": -1.24, "HSE06": -1.25, "PBEsol": -1.26}, {"member": "bare anatase TiO₂(101)", "note": "2p3/2 of Cl in ZrCl4, bonded to Zr, and to Ti of the surface; counted from free ZrCl4's Cl bonded to Zr; its sort is unchecked against measurements", "r²SCAN": -2.22, "HSE06": -2.16, "PBEsol": -2.2}, {"member": "bare monoclinic HfO₂(-111)", "note": "2p3/2 of Cl in ZrCl4, bonded to Zr, and to 2 Hf of the surface; counted from free ZrCl4's Cl bonded to Zr; its own record has a doubt; its sort is unchecked against measurements", "r²SCAN": -2.24, "HSE06": -2.26, "PBEsol": -2.23}], "agreement": {"margin": 0.1, "all methods": {"on_each_member's_sign": {"agree": 4, "disagree": 0}, "on_each_pair's_order": {"agree": 5, "disagree": 0, "too_close_to_tell": 1}}, "HSE06 against r²SCAN": {"on_each_member's_sign": {"agree": 4, "disagree": 0}, "on_each_pair's_order": {"agree": 5, "disagree": 0, "too_close_to_tell": 1}, "mean_difference": -0.005, "mean_absolute_difference_as_percent_of_the_mean_size": 1.7, "mean_absolute_difference_in_changes_between_members_as_percent_of_their_mean_size": 8.5}, "PBEsol against r²SCAN": {"on_each_member's_sign": {"agree": 4, "disagree": 0}, "on_each_pair's_order": {"agree": 5, "disagree": 0, "too_close_to_tell": 1}, "mean_difference": 0.0025, "mean_absolute_difference_as_percent_of_the_mean_size": 0.6, "mean_absolute_difference_in_changes_between_members_as_percent_of_their_mean_size": 3.3}}}, {"quantity": "shift from the substrate's own line, of a surface atom that the species has changed, in eV", "methods_and_checks": ["Plane-wave PAW DFT in VASP 6.6.1, as the difference of total energies with and without a core hole, corrected on a surface for the hole's periodic images. Each functional takes the same structure, which r²SCAN+rVV10 in our DFT code relaxed, mostly from a learned potential's proposal. Each element's binding energies are tied to one measured line, so the functionals' agreement on their size shows little, and it's their changes between members that test them. The runs have a frozen core, and on our test molecules r²SCAN's 2p shifts of Al, Si, P and S were on average 6 to 7% larger than all-electron PySCF's, by up to 0.6 eV, and some metals' were off by as large a share or more. A small shift whose initial- and final-state parts nearly cancel can be off by a larger one. A member with unlike atoms of an element gives the sort that its note names. Unless the quantity names an element, that atom can be of another element from one member to the next, as the one that binds comes first. Outside metals each face has its own zero, its vacuum level, so a change of binding energy between faces includes that of their potentials, and spectra wouldn't show it as it stands. Members can differ in their site and coverage, and their own records have the known errors."], "members": [{"member": "bare MgO(100)", "note": "2p3/2 of surface Mg bonded to 5 O, and to Cl of the species; its sort is unchecked against measurements", "r²SCAN": 0.91, "HSE06": 0.94, "PBEsol": 0.87}, {"member": "bare α-Al₂O₃(0001)", "note": "1s of surface O bonded to 3 Al, and to Zr of the species; the mean of 1 at 0.79 and 2 at 1.07 in r²SCAN; its sort is unchecked against measurements", "r²SCAN": 0.98, "HSE06": 1.04, "PBEsol": 0.94}, {"member": "bare anatase TiO₂(101)", "note": "1s of surface O bonded to 2 Ti, and to Zr of the species; its sort is unchecked against measurements", "r²SCAN": 0.17, "HSE06": 0.18, "PBEsol": 0.16}, {"member": "bare monoclinic HfO₂(-111)", "note": "4f7/2 of surface Hf bonded to 6 O, and to Cl of the species; its own record has a doubt; its sort is unchecked against measurements", "r²SCAN": 0.04, "HSE06": 0.05, "PBEsol": 0.02}], "agreement": {"margin": 0.1, "all methods": {"on_each_member's_sign": {"agree": 3, "disagree": 0, "too_close_to_tell": 1}, "on_each_pair's_order": {"agree": 5, "disagree": 0, "too_close_to_tell": 1}}, "HSE06 against r²SCAN": {"on_each_member's_sign": {"agree": 3, "disagree": 0, "too_close_to_tell": 1}, "on_each_pair's_order": {"agree": 5, "disagree": 0, "too_close_to_tell": 1}, "mean_difference": 0.0275, "mean_absolute_difference_as_percent_of_the_mean_size": 5.2, "mean_absolute_difference_in_changes_between_members_as_percent_of_their_mean_size": 4.8}, "PBEsol against r²SCAN": {"on_each_member's_sign": {"agree": 3, "disagree": 0, "too_close_to_tell": 1}, "on_each_pair's_order": {"agree": 5, "disagree": 0, "too_close_to_tell": 1}, "mean_difference": -0.0275, "mean_absolute_difference_as_percent_of_the_mean_size": 5.2, "mean_absolute_difference_in_changes_between_members_as_percent_of_their_mean_size": 3.1}}}]}